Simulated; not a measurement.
{"formula": "LuNi0.75Fe0.25O3", "space_group": "Pnma", "property": "random alloy", "of": {"alloy": "LuNi1-xFexO3", "x": 0.25}, "method": {"name": "r²SCAN+U (U = 2.5 eV on Fe and 2.4 eV on Ni) on a special quasirandom cell of 80 atoms, at 0 K and without the entropy of mixing", "program": "The DFT code, and icet 4.0 for the arrangement", "known_error": "We have no test on such alloys, and in our tests on eight alloys of two metals, the mixing energy missed the measured or fitted one by 17 meV per atom on average, and by 48 in Cu–Au."}, "notes": ["In our tests two codes' mixing energies differed by up to 1.3 meV per atom, which here would be 0.03 eV in the interaction parameter.", "r²SCAN+U can choose the wrong magnetic order for an end member, or give one to a crystal that really has none.", "The cell holds only 4 Fe atoms, so it is a rough stand-in for a random alloy.", "The distances are means over each shared site's 6 nearest atoms.", "The formation energy is relative to hcp Lu (ferromagnetic in r²SCAN, unlike the real metal; the moments lower that metal by about 25 meV per Lu atom), Fe's fitted energy, Ni's fitted energy and O₂'s fitted energy."], "caution": "Some of these results are doubtful; see the notes after them.", "structure": {"cell": {"a": 5.556, "b": 7.371, "c": 5.119}, "sites": [["Lu", "4c", 0.0811, 0.25, 0.4772], [{"Ni": 0.75, "Fe": 0.25}, "4a", 0, 0, 0], ["O", "4c", 0.4626, 0.25, 0.6159], ["O", "8d", 0.1882, 0.5569, 0.6919]], "relaxed_in": "r²SCAN+U", "starting_structure": "one between the relaxed LuNiO3 and LuFeO3, both begun in the structure of LuNiO3, which is a measured one from the Crystallography Open Database"}, "values": {"mixing_energy_meV_per_atom": 7.4, "interaction_parameter_eV_per_shared_site": 0.198, "formation_energy_eV_per_atom": -2.563, "net_spin_moment_μB_per_atom": 0.4, "mean_sizes_of_spin_moments_in_atomic_spheres_μB": {"Fe": 3.71, "Ni": 1.23}, "density_g_per_cm3": 8.9, "volume_Å3_per_atom": 10.48, "volume_above_vegards_law_percent": 0.3, "mean_nearest_neighbour_distances_Å": {"Ni–O": 1.98, "Fe–O": 1.97}}, "ground_state": {"method": "r²SCAN+U", "program": "dft", "energy_above_hull_meV_per_atom": 7}, "notes_on_the_results": {"notes": ["The cell has no gap in r²SCAN+U, so HSE06 wasn't run.", "The mixing energy takes the end members on the cell's own k-points, and would be 7.4 meV per atom with them on their usual meshes. In our tests on small cells of metals, the k-points left errors of up to 4 meV per atom in the mixing energy.", "The cell's spins were started in the ferromagnetic order that was found for LuNiO3, with its ions' orbitals filled as in the end members. Another cell, which was started in LuFeO3's order, gave a mixing energy of 23.2 meV per atom, at x = 0.25. No other start was tried, so a lower state may exist, and a real alloy's spins may be disordered. The mixing energy is taken from each end member's own lowest state, which for LuFeO3 is antiferromagnetic.", "The cell comes out as a metal with its U, which suits insulators: a U favours moments, and an order of charges or orbitals that would open a gap can be missed.", "The structure is the supercell's average, in LuNiO3's symmetry, and the atoms lie up to 0.08 Å from its sites. A learned potential took the relaxation's first steps, and DFT finished it.", "Another structure of this formula, one built by analogy with a form of La₄Ni₃FeO₁₂, in space group P-1, lies 73 meV per atom above the crystal."]}, "run_times": {"this_property": ["r²SCAN+U single point, 21 runs (20 atoms): from 13 s (24 k-points, spin-polarised, light settings) to 46 s (48 k-points, spin-polarised) on 4 vCPUs (AMD EPYC), summing to 10 min.", "r²SCAN+U single point, 22 runs (spin-polarised): from 13 s (20 atoms, 96 k-points, light settings) to 87 s (40 atoms, 96 k-points) on 16 vCPUs (AMD EPYC), summing to 14 min.", "r²SCAN+U search for the lowest filling of the orbitals, 5 runs (20 atoms, 12 k-points, spin-polarised, light settings): 22 to 76 s each on 4 vCPUs, summing to 3.8 min.", "r²SCAN+U relaxation, 8 runs (spin-polarised): from 15 s (20 atoms, 54 k-points, 6 steps) to 3.6 min (40 atoms, 48 k-points, 12 steps) on 16 vCPUs (AMD EPYC), summing to 9.7 min.", "r²SCAN+U single point, 5 runs (spin-polarised, light settings): from 31 s (20 atoms, 96 k-points) to 2.2 min (40 atoms, 48 k-points) on 16 vCPUs (AMD EPYC), summing to 6.0 min.", "r²SCAN+U single point with band energies, 3 runs (20 atoms, 192 k-points, spin-polarised): from 26 s (bands at 15 k-points) to 43 s (bands at 201 k-points) on 16 vCPUs (AMD EPYC), summing to 1.8 min.", "The learned potential PET-OMat, first guess at the structure, which DFT may not use (20 atoms): 9 s on 4 vCPUs (Intel Xeon).", "r²SCAN+U single point, 14 runs (20 atoms): from 17 s (48 k-points, light settings) to 2.8 min (54 k-points, spin-polarised) on 4 vCPUs (Intel Xeon), summing to 15 min.", "r²SCAN+U single point, 21 runs (spin-polarised): from 10 s (40 atoms, 24 k-points, light settings) to 13 min (80 atoms, 5×5×5 k-mesh) on 16 vCPUs, summing to 40 min.", "r²SCAN+U relaxation, 7 runs (spin-polarised): from 14 s (20 atoms, 48 k-points, 5 steps) to 11 min (80 atoms, 3×3×3 k-mesh, 6 steps) on 16 vCPUs (Intel Xeon), summing to 21 min.", "r²SCAN+U single point with band energies, 4 runs (20 atoms, 200 k-points, spin-polarised): from 25 s (bands at 10 k-points) to 47 s (bands at 42 k-points) on 16 vCPUs (Intel Xeon), summing to 2.4 min.", "The learned potential PET-OMat, relaxations of the shaken end members, with the choice of their supercell (80 atoms): 44 s on 4 vCPUs (Intel Xeon).", "icet and the learned potential PET-OMat, search for a special quasirandom structure, and its relaxation to start DFT from (80 atoms): 39 s on 4 vCPUs (Intel Xeon).", "r²SCAN+U relaxation, unconverged (80 atoms, 3×3×3 k-mesh, spin-polarised, 6 steps): 62 min on 16 vCPUs (AMD EPYC).", "r²SCAN+U relaxation, unconverged (80 atoms, 3×3×3 k-mesh, spin-polarised, 6 steps): 9.1 min on 16 vCPUs (Intel Xeon).", "Together these used 46 vCPU-hours.", "Its runs, timed or not, include those on its pure end members."]}}